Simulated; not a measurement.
{"formula": "CaFe2F10", "space_group": "Pc", "property": "altermagnetism and spin splitting", "method": {"name": "r²SCAN+U (U = 2.5 eV on Fe)", "program": "dft", "known_error": "Its classing of a given order agreed with a second analysis for all 137 antiferromagnets in our tests, and r²SCAN overstated the largest splitting by 40% in the one metal that we set against photoemission (Yang et al., arXiv:2405.12575)."}, "notes": ["These values belong to the calculated collinear order, which may well not be the real one, and another order would have others.", "The remaining notes are on the crystal's structure and ground state.", "In our tests on five chlorides and bromides, the gap in r²SCAN with a U was up to 1.5 eV too narrow. We have tested no fluoride, whose gap may be several eV too narrow.", "r²SCAN+U can choose the wrong magnetic order, or give one to a crystal that really has none."], "caution": "Some of these results are doubtful; see the notes after them.", "values": {"is_altermagnet": true, "largest_spin_moment_within_a_sphere_μB": 3.2, "wave_type": "d", "mean_splitting_in_the_top_1_eV_of_filled_states_eV": 0.002, "mean_splitting_in_the_bottom_1_eV_of_empty_states_eV": 0.004, "largest_splitting_in_those_filled_states_eV": 0.014, "is_clearly_below_other_sorts_of_order": false, "best_other_order_less_best_altermagnet_meV_per_magnetic_atom": -0.2}, "structure": {"cell": {"a": 5.332, "b": 9.902, "c": 7.626, "beta": 111.4}, "sites": [["Ca", "2a", 0, 0.2354, 0], ["Fe", "2a", 0.3495, 0.0082, 0.3514], ["Fe", "2a", 0.5781, 0.498, 0.6271], ["F", "2a", 0.0707, 0.1236, 0.2931], ["F", "2a", 0.119, 0.1272, 0.7597], ["F", "2a", 0.2952, 0.4019, 0.5893], ["F", "2a", 0.3278, 0.0545, 0.092], ["F", "2a", 0.3734, 0.3537, 0.0296], ["F", "2a", 0.5686, 0.1378, 0.4524], ["F", "2a", 0.5816, 0.4496, 0.3788], ["F", "2a", 0.628, 0.1045, 0.8846], ["F", "2a", 0.7944, 0.3586, 0.7378], ["F", "2a", 0.8687, 0.3984, 0.1611]], "relaxed_in": "r²SCAN+U (U = 2.5 eV on Fe)", "starting_structure": "a calculated one from the Materials Project"}, "ground_state": {"method": "r²SCAN+U", "program": "dft", "energy_above_hull_meV_per_atom": 8, "magnetic_order": "antiferromagnetic"}, "notes_on_the_results": {"notes": ["In the calculated order, spins are opposed in all of the Fe2–Fe2 pairs at 3.81 Å and in all of the Fe1–Fe1 pairs at 3.82 Å. An element's sites are numbered as they come in the structure. The real crystal's pattern can be another.", "It is an altermagnet, of d-wave type. No translation or inversion takes one spin's atoms to the other's, but a glide reflection does. So the two spins' bands are split, with a sign that changes across two surfaces through Γ. Of the orders that were searched, the best that isn't an altermagnet lies within 0.5 meV per Fe of it, which is too close to rank. That compares the best order of each sort on the structure and k-points of the search's rougher runs, and so leaves out what each gains by relaxing. An order that alternates from cell to cell is no altermagnet. For each of the 7 distinct ways to double the cell, the one that is most like this order was also run, with no atom moved from this order's own relaxed structure. The lowest of those, which alternates across the (100) planes, lies within 0.5 meV per Fe of it, which is too close to rank. The energy that is given for the best other order counts the lowest of the doubled cells too.", "The splittings leave out spin–orbit coupling, and are between each band and the same band of the other spin at its k-point. A mean splitting is over a mesh of 251 k-points that is skewed to keep off the planes where symmetry allows no splitting. The largest splitting found in the top 1 eV of the filled states is 0.014 eV, between −1.01 and −1.00 eV from the valence top, at a point near k = (0.37, 0.2, −0.26). Bands are paired in order of energy, which understates a splitting where they cross. Here k is in the reciprocal axes of the conventional cell."]}, "run_times": {"this_property": ["r²SCAN+U single point with band energies (26 atoms, 108 k-points, bands at 125 k-points, spin-polarised): 2.5 min on 16 vCPUs (AMD EPYC).", "r²SCAN+U single point, 8 runs (spin-polarised): from 30 s (26 atoms, 48 k-points) to 61 s (52 atoms, 24 k-points) on 16 vCPUs (AMD EPYC), summing to 5.8 min.", "Together these used 2.2 vCPU-hours."]}}